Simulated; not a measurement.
{"formula": "C2H6MgO6", "space_group": "P2_1/c", "property": "Bader charges", "method": {"name": "r²SCAN+rVV10, with Bader's analysis of the density", "program": "our DFT code", "known_error": "In our tests on over 100 crystals, our DFT code's and VASP's mean charges of an element differed by 0.01 e in the median, and by about 0.3 e at most, in perchlorates, where our DFT code's match a calculation with all the electrons."}, "notes": ["Sites are numbered by element in the order of the structure's list, and are given only where an element's atoms differ by 0.05 e or more.", "A Bader charge is not an oxidation state: in a salt it's usually smaller, and in an alloy it also counts how the atoms share the space.", "Our own script averages the atoms' charges, and gives any maximum of the density on a bond between two like atoms of a non-metal or metalloid to those atoms.", "The remaining notes are on the crystal's structure and ground state.", "The gap in r²SCAN+rVV10 is typically 20 to 30% too narrow, by our tests."], "values": {"mean_charges_e": {"Mg": 1.78, "H": 0.46, "C": 1.7, "O": -1.32}, "charges_of_unlike_sites_e": {"H1": 0.64, "H2": 0.11, "H3": 0.64, "H4": 0.63, "H5": 0.64, "H6": 0.09}, "mean_basin_volumes_Å3": {"Mg": 4.6, "H": 3.1, "C": 6.1, "O": 16.9}}, "structure": {"cell": {"a": 8.512, "b": 6.947, "c": 9.375, "beta": 98.28}, "sites": [["Mg", "2a", 0, 0, 0], ["Mg", "2d", 0.5, 0, 0.5], ["H", "4e", 0.0376, 0.1544, 0.275], ["H", "4e", 0.165, 0.0385, 0.622], ["H", "4e", 0.2057, 0.1036, 0.2348], ["H", "4e", 0.2638, 0.6188, 0.4506], ["H", "4e", 0.2947, 0.1015, 0.9865], ["H", "4e", 0.3997, 0.7361, 0.7402], ["C", "4e", 0.1683, 0.6024, 0.0687], ["C", "4e", 0.4815, 0.209, 0.2178], ["O", "4e", 0.0584, 0.7193, 0.0813], ["O", "4e", 0.0935, 0.116, 0.1948], ["O", "4e", 0.2206, 0.0116, 0.9309], ["O", "4e", 0.2829, 0.6368, 0.0005], ["O", "4e", 0.413, 0.1032, 0.298], ["O", "4e", 0.4228, 0.2423, 0.5921]], "relaxed_in": "r²SCAN+rVV10", "starting_structure": "a calculated one from the Materials Project"}, "ground_state": {"method": "r²SCAN+rVV10", "program": "our DFT code", "energy_above_hull_meV_per_atom": 77, "magnetic_order": "none"}, "run_times": {"this_property": ["Our DFT code, r²SCAN+rVV10 single point with Bader charges (60 atoms, 72 k-points): 31 s on 16 vCPUs (AMD EPYC)."]}}